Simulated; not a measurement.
{"material": "P4/mmm MnPt(110) on Pm-3m Cu₃Au(110)", "family": "joints between two conductors", "design": {"substrate": "Cu3Au", "film": "MnPt", "fit": 1}, "method": "One abrupt interface between two stoichiometric slabs in vacuum, at 0 K, with the film strained to the substrate. Indices are on the axes of each space group's standard setting. Each crystal was relaxed beforehand in r²SCAN+rVV10 in VASP. The learned potential PET-MAD ranked its faces and endings, and with D3 chose the arrangement, and but for magnetic metals and some other magnets set the film's thinning and inner displacements and each slab's far face, which DFT holds as they are. r²SCAN+rVV10 in our DFT code (PAW, 480 eV, dipole correction) relaxed up to 6 Å on each side of the interface, and the same atoms of each slab alone, for up to three pairs of endings. The values are those of the pair with the highest work of separation less the cost of its two cuts, which is the potential's less what the bare slabs gain in DFT.", "check_against_measurements": {"summary": "The works were compared with published values for 30 pairs. The 6 pairs of solid elements, whose values rest on estimated surface energies, were 0.27 J/m² off (root mean square), but the 24 of a metal on a carbide, nitride or boride, mostly measured as liquid drops and then raised by 28% (the median by which the solid metals' calculated surface energies exceed their liquids' measured surface tensions), were 1.3 J/m² too high on average, and their differences hardly beat predicting none (1.15 against 1.26 J/m²). The work functions of 41 faces, nearly all of elements, were 0.31 eV off, and 0.11 eV too low on average. Works between other compounds, and the distance, are unchecked. About a fifth of the library was added after this comparison: most of its magnets, ordered alloys and semimetals, every crystal of over 24 atoms, and those with Pr, Nd or a noble gas.", "properties": {"work of separation": {"bar": "missed, with an error in a change of 1.18 J/m², against a bar of 0.45 and 1.44 for predicting no change", "least_change_taken_as_resolved": "1.45 J/m²"}, "contact potential": {"bar": "missed, with an error in a change of 0.41 eV, against a bar of 0.30 and 0.82 for predicting no change", "least_change_taken_as_resolved": "0.45 eV"}}}, "warnings": ["r²SCAN often makes a magnetic metal's moments too large, as it may MnPt's.", "Nothing tests how far the two crystals would react in time, or whether this interface could be grown. Other faces, endings or oxygen contents can give very different values."], "substrate": {"formula": "Cu3Au", "space_group": "Pm-3m", "lattice_lengths_A": [3.726, 3.726, 3.726], "face": "(110)", "cells_in_the_ending": 1, "outer_planes_before_relaxing": "Cu₂, CuAu at 1.3 Å, Cu₂ at 2.6 Å", "on_the_relaxed_bare_face": "each element's outermost atom lies at a depth of 0.0 Å for Cu and 1.0 Å for Au", "bare_work_function_eV": 4.49}, "film": {"formula": "MnPt", "space_group": "P4/mmm", "lattice_lengths_A": [2.826, 2.826, 3.649], "face": "(110)", "cells_in_the_ending": 1, "outer_planes_before_relaxing": "MnPt, MnPt at 2.0 Å", "on_the_relaxed_bare_face": "each element's outermost atom lies at a depth of 0.0 Å for Mn and 0.2 Å for Pt", "note": "The lattice lengths are the unstrained crystal's, and the bare levels the strained film's.", "bare_work_function_eV": 4.59}, "fit": "4 cells of MnPt(110) on 3 of Cu₃Au(110), with [001] along [001], in 58.9 Å² and 108 atoms; the film is strained by +2.1% and −1.1% in the plane and −0.6% along its normal", "values": {"work_of_separation_J_per_m2": 3.16, "shortest_distance_across_A": 2.41, "contact_potential_eV": 0.1}, "standard_errors": {}, "definitions": {"work_of_separation_J_per_m2": "The energy to part the interface into two relaxed slabs, with the film still strained.", "shortest_distance_across_A": "The shortest distance between an atom of the substrate and one of the film.", "contact_potential_eV": "The film's work function less the substrate's, on the bare faces that join."}, "search": ["the learned potential PET-MAD, with D3's dispersion, relaxed 32 placings of 2 pairs of endings, and has a work of separation of 3.67 J/m² for this one", "Cu₃Au ends, before relaxing and in one cell of its face, in Cu₂, CuAu at 1.3 Å, Cu₂ at 2.6 Å", "MnPt ends, before relaxing and in one cell of its face, in MnPt, MnPt at 2.0 Å", "MnPt's (110) is (100) on the fcc-like axes that are often used for it", "the potential has no spin, and was given V in place of Mn", "in the search, magnetic MnPt kept its bulk's structure throughout"], "other_endings": ["in the same DFT with Cu₃Au ending in CuAu, Cu₂ at 1.3 Å, CuAu at 2.6 Å, which ranks 0.23 J/m² behind: contact potential −0.22 eV and work of separation 2.92 J/m², with a bare work function of 4.80 eV for Cu₃Au and Mn–Au nearest across (its joined cell's furthest atom, of Cu, moved 1.89 Å; less sure, for a rearranged joined cell)"], "bonding": "shortest distance across 2.41 Å (Pt–Cu, the film's atom first); contacts within 1.17 times their covalent radii and 0.7 Å of both atoms' shortest: Pt–Cu 17.0 per nm² at 2.41–2.99 Å, Mn–Cu 20.4 per nm² at 2.58–3.12 Å", "magnetism": ["bulk MnPt is antiferromagnetic, with 4.0 µB on Mn, which came lowest from 6 collinear starts in VASP's r²SCAN before it was relaxed, by 72 meV for each magnetic atom; longer and non-collinear orders weren't tried, and the real crystal's may differ", "in our DFT code's spheres, which differ from VASP's, its magnetic atoms nearest the interface have 4.0 to 4.2 µB on Mn, against 4.3 µB on Mn at the bare face; inside the slab they have 4.0 µB on Mn", "MnPt's cells are counted as magnetic ones, and its slab's moments needn't cancel", "with spins started as in the bulk, the joined cell has 0.4 µB, and its parts −0.1"], "moments_of_the_structures_atoms_bohr_magnetons": [0.0, 0.0, 0.0, 0.0, 0.0, 0.0, 0.0, 0.0, -0.0, 0.0, 0.01, 0.01, 0.0, 0.0, 0.01, 0.0, 0.0, 0.01, 0.04, 0.04, 0.0, 0.0, 0.0, 0.0, 0.0, 0.0, 0.0, 0.0, -0.0, 0.0, 0.01, 0.0, 0.0, 0.0, 0.01, 0.0, 0.0, -0.0, 0.04, 0.01, 0.0, 0.0, 0.0, 0.0, 0.0, 0.0, 0.0, 0.0, 0.0, 0.0, 0.0, 0.01, 0.0, 0.0, 0.0, 0.01, 0.05, -0.0, 0.01, 0.04, -0.03, -4.24, 4.05, -0.01, -0.0, -4.03, 4.02, -0.0, -0.0, -3.98, 4.16, 0.06, -0.03, -4.24, 4.05, -0.01, -0.0, -4.03, 4.02, -0.01, -0.0, -3.97, 4.16, 0.05, -0.04, -4.24, 4.05, -0.01, -0.0, -4.02, 4.01, -0.0, 0.01, -3.97, 4.04, 0.08, -0.04, -4.24, 4.05, -0.01, -0.0, -4.03, 4.01, -0.01, 0.01, -3.97, 4.05, 0.05], "structure": {"cell_A": [[3.726, 0.0, 0.0], [0.0, 15.808, 0.0], [0.0, 0.0, 38.4]], "symbols": "Cu Au Cu Cu Cu Au Cu Cu Cu Au Cu Cu Cu Au Cu Cu Cu Au Cu Cu Cu Au Cu Cu Cu Au Cu Cu Cu Au Cu Cu Cu Au Cu Cu Cu Au Cu Cu Cu Au Cu Cu Cu Au Cu Cu Cu Au Cu Cu Cu Au Cu Cu Cu Au Cu Cu Pt Mn Mn Pt Pt Mn Mn Pt Pt Mn Mn Pt Pt Mn Mn Pt Pt Mn Mn Pt Pt Mn Mn Pt Pt Mn Mn Pt Pt Mn Mn Pt Pt Mn Mn Pt Pt Mn Mn Pt Pt Mn Mn Pt Pt Mn Mn Pt", "substrate_atoms": 60, "positions_from_the_learned_potential_A": [[3.72, 15.81, 7.46], [0.0, 2.63, 7.39], [1.86, 3.95, 8.65], [1.86, 1.32, 8.65], [3.72, 2.63, 10.0], [0.0, 15.81, 10.02], [1.86, 1.32, 11.3], [1.86, 3.95, 11.3], [0.0, 0.0, 12.61], [0.0, 2.63, 12.61], [1.86, 3.95, 13.93], [1.86, 1.32, 13.93], [3.72, 2.64, 15.33], [0.0, 0.02, 15.22], [1.86, 1.34, 16.62], [1.86, 3.94, 16.62], [3.72, 0.04, 17.82], [3.72, 2.63, 18.1], [1.86, 4.18, 19.18], [1.86, 1.08, 19.17], [3.72, 5.27, 7.46], [0.0, 7.9, 7.39], [1.86, 9.22, 8.65], [1.86, 6.59, 8.65], [3.72, 7.9, 10.0], [0.0, 5.27, 10.02], [1.86, 6.59, 11.3], [1.86, 9.22, 11.3], [0.0, 5.27, 12.61], [0.0, 7.9, 12.61], [1.86, 9.22, 13.93], [1.86, 6.59, 13.93], [3.73, 7.93, 15.2], [0.0, 5.25, 15.22], [1.86, 6.67, 16.37], [1.86, 9.28, 16.6], [0.0, 5.23, 17.83], [0.0, 8.0, 17.8], [1.86, 8.8, 19.31], [1.86, 6.46, 18.7], [3.72, 10.54, 7.46], [0.0, 13.17, 7.39], [1.86, 14.49, 8.65], [1.86, 11.86, 8.65], [3.72, 13.17, 10.0], [0.0, 10.54, 10.02], [1.86, 11.86, 11.3], [1.86, 14.49, 11.3], [0.0, 10.54, 12.61], [0.0, 13.17, 12.61], [1.86, 14.49, 13.93], [1.86, 11.86, 13.93], [3.72, 13.15, 15.2], [0.0, 10.54, 15.29], [1.86, 11.8, 16.6], [1.86, 14.41, 16.37], [0.0, 10.54, 19.11], [0.0, 13.07, 17.81], [1.86, 14.61, 18.7], [1.86, 12.27, 19.31], [1.86, 4.61, 31.01], [3.72, 2.63, 31.01], [3.72, 4.61, 29.03], [1.86, 2.63, 29.03], [1.86, 4.61, 27.04], [3.72, 2.63, 27.04], [3.72, 4.61, 25.05], [1.86, 2.63, 25.05], [1.86, 4.61, 23.07], [3.72, 2.63, 23.07], [3.72, 4.61, 21.08], [1.86, 2.63, 21.08], [1.86, 0.65, 31.01], [3.72, 14.49, 31.01], [3.72, 0.65, 29.03], [1.86, 14.49, 29.03], [1.86, 0.65, 27.04], [3.72, 14.49, 27.04], [3.72, 0.65, 25.05], [1.86, 14.49, 25.05], [1.86, 0.65, 23.07], [3.72, 14.49, 23.07], [3.72, 0.65, 21.08], [1.86, 14.49, 21.08], [1.86, 12.51, 31.01], [3.72, 10.53, 31.01], [3.72, 12.51, 29.03], [1.86, 10.53, 29.03], [1.86, 12.51, 27.04], [3.72, 10.53, 27.04], [3.72, 12.51, 25.05], [1.86, 10.53, 25.05], [1.86, 12.51, 23.07], [3.72, 10.53, 23.07], [3.72, 12.51, 21.08], [1.86, 10.53, 21.08], [1.86, 8.56, 31.01], [3.72, 6.58, 31.01], [3.72, 8.56, 29.03], [1.86, 6.58, 29.03], [1.86, 8.56, 27.04], [3.72, 6.58, 27.04], [3.72, 8.56, 25.05], [1.86, 6.58, 25.05], [1.86, 8.56, 23.07], [3.72, 6.58, 23.07], [3.72, 8.56, 21.08], [1.86, 6.58, 21.08]], "relaxed_positions_A": [[3.72, 15.81, 7.46], [0.0, 2.63, 7.39], [1.86, 3.95, 8.65], [1.86, 1.32, 8.65], [3.72, 2.63, 10.0], [0.0, 15.81, 10.02], [1.86, 1.32, 11.3], [1.86, 3.95, 11.3], [0.0, 0.0, 12.61], [0.0, 2.63, 12.61], [1.86, 3.95, 13.93], [1.86, 1.32, 13.93], [3.73, 2.63, 15.3], [-0.0, 0.01, 15.23], [1.86, 1.31, 16.58], [1.86, 3.96, 16.58], [3.72, 0.03, 17.85], [3.72, 2.63, 17.99], [1.86, 4.07, 19.13], [1.86, 1.2, 19.12], [3.72, 5.27, 7.46], [0.0, 7.9, 7.39], [1.86, 9.22, 8.65], [1.86, 6.59, 8.65], [3.72, 7.9, 10.0], [0.0, 5.27, 10.02], [1.86, 6.59, 11.3], [1.86, 9.22, 11.3], [0.0, 5.27, 12.61], [0.0, 7.9, 12.61], [1.86, 9.22, 13.93], [1.86, 6.59, 13.93], [3.73, 7.93, 15.23], [-0.0, 5.26, 15.23], [1.86, 6.64, 16.44], [1.86, 9.25, 16.59], [-0.0, 5.24, 17.85], [-0.0, 7.97, 17.84], [1.86, 8.88, 19.28], [1.86, 6.43, 18.84], [3.72, 10.54, 7.46], [0.0, 13.17, 7.39], [1.86, 14.49, 8.65], [1.86, 11.86, 8.65], [3.72, 13.17, 10.0], [0.0, 10.54, 10.02], [1.86, 11.86, 11.3], [1.86, 14.49, 11.3], [0.0, 10.54, 12.61], [0.0, 13.17, 12.61], [1.86, 14.49, 13.93], [1.86, 11.86, 13.93], [3.73, 13.15, 15.23], [-0.0, 10.54, 15.3], [1.86, 11.82, 16.59], [1.86, 14.44, 16.44], [-0.0, 10.54, 19.05], [-0.0, 13.11, 17.84], [1.86, 14.65, 18.84], [1.86, 12.19, 19.28], [1.86, 4.61, 31.05], [3.72, 2.63, 31.05], [3.72, 4.61, 29.06], [1.86, 2.63, 29.06], [1.86, 4.61, 27.08], [3.72, 2.63, 27.08], [3.72, 4.6, 25.07], [1.86, 2.63, 25.08], [1.86, 4.61, 23.1], [3.72, 2.63, 23.06], [3.72, 4.64, 20.91], [1.86, 2.63, 21.18], [1.86, 0.65, 31.05], [3.72, 14.48, 31.05], [3.72, 0.65, 29.06], [1.86, 14.48, 29.06], [1.86, 0.65, 27.08], [3.72, 14.48, 27.08], [3.72, 0.66, 25.07], [1.86, 14.49, 25.1], [1.86, 0.65, 23.1], [3.72, 14.49, 23.1], [3.72, 0.62, 20.9], [1.86, 14.45, 21.24], [1.86, 12.51, 31.05], [3.72, 10.53, 31.05], [3.72, 12.51, 29.06], [1.86, 10.53, 29.06], [1.86, 12.51, 27.08], [3.72, 10.53, 27.08], [3.72, 12.51, 25.09], [1.86, 10.53, 25.1], [1.86, 12.49, 23.14], [3.72, 10.53, 23.09], [3.72, 12.53, 21.03], [1.86, 10.53, 21.17], [1.86, 8.56, 31.05], [3.72, 6.58, 31.05], [3.72, 8.56, 29.06], [1.86, 6.58, 29.06], [1.86, 8.56, 27.08], [3.72, 6.58, 27.08], [3.72, 8.56, 25.09], [1.86, 6.58, 25.1], [1.86, 8.57, 23.13], [3.72, 6.58, 23.1], [3.72, 8.54, 21.03], [1.86, 6.61, 21.24]], "largest_force_eV_per_A": 0.05}, "run_times": ["structure search with the learned potential PET-MAD and D3 (108 atoms): 301 s on 16 vCPUs (AMD EPYC).", "r²SCAN+rVV10 relaxation of a slab in our DFT code, 5 runs (48 to 108 atoms): 64 to 1,095 s each on 16 vCPUs (AMD EPYC, Intel Xeon).", "r²SCAN+rVV10 single point of a slab in our DFT code, 2 runs (108 atoms): 286 to 379 s each on 60 vCPUs (Intel Xeon).", "r²SCAN+rVV10 single point of a slab in our DFT code, 3 runs (48 to 60 atoms): 37 to 107 s each on 16 vCPUs (AMD EPYC)."]}